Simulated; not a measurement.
{"formula": "BiBeF5", "space_group": "C2/c", "property": "relaxed structure and formation energy", "method": {"name": "r²SCAN", "program": "dft", "known_error": "On oxides and halides in our tests, it missed measured formation enthalpies by 0.07 eV per atom and volumes by 1% on average. Its competing phases and elements may have used any of our builds. Put on one zero, their energies agreed within 0.13 meV per atom in nine of ten, but about one magnetic run in fifty ended in another state."}, "notes": ["The values with spin–orbit coupling rest on a further run, with no atom moved. All the others leave it out. In our tests on four compounds of Pb, formation energies lay 0.12 eV per atom below measured enthalpies on average without the coupling, and 0.03 below with it.", "The hull is built from a list of measured and predicted phases of these elements, in the same method. Most of those were relaxed by a learned potential and then loosely by DFT, which in a few left the potential's cell as it was.", "Without spin–orbit coupling, which lowers free atoms of Tl, Pb, Bi and Po, the cohesive energy is too high.", "A label such as F1 counts that element's sites, in the structure's order.", "The formation energy is relative to rhombohedral Bi, hcp Be and F₂ molecules.", "Our list of phases has no other structure of this formula, so none was compared.", "Without spin–orbit coupling, the gap in r²SCAN of a compound of Pb, Bi or Po can be far wider than the real one, as it is in PbTe and Bi₂Te₃.", "With spin–orbit coupling a gap in r²SCAN is usually too narrow, so it needn't be nearer the real one than the gap without."], "structure": {"cell": {"a": 8.34, "b": 7.389, "c": 8.183, "beta": 117.33}, "sites": [["Bi", "4c", 0.25, 0.25, 0], ["Be", "4e", 0, 0.1551, 0.25], ["F", "4e", 0, 0.6573, 0.25], ["F", "8f", 0.1044, 0.2738, 0.1752], ["F", "8f", 0.1358, 0.0331, 0.4091]], "relaxed_in": "r²SCAN", "before_relaxation": {"source": "a calculated one from the Alexandria database", "space_group": "C2/c", "cell": {"a": 8.359, "b": 7.761, "c": 8.306, "beta": 117.6}, "sites": [["Bi", "4c", 0.25, 0.25, 0], ["Be", "4e", 0, 0.1402, 0.25], ["F", "4e", 0, 0.657, 0.25], ["F", "8f", 0.0952, 0.2553, 0.1656], ["F", "8f", 0.145, 0.0227, 0.4029]]}}, "values": {"formation_energy_eV_per_atom": -2.911, "energy_above_hull_meV_per_atom": 83, "cohesive_energy_eV_per_atom": 4.41, "band_gap_eV": 4.94, "gap_is_direct": false, "least_direct_gap_eV": 5.03, "density_g_per_cm3": 4.64, "volume_Å3_per_atom": 16.0, "magnetic_order": "none", "formation_energy_with_spin_orbit_eV_per_atom": -2.822, "band_gap_with_spin_orbit_eV": 3.91, "least_direct_gap_with_spin_orbit_eV": 3.91, "dimensions_of_bonding": 3, "is_polar": false, "nearest_neighbours_Å": {"Be–F": 1.55, "Bi–F": 2.26}, "neighbours": {"Bi": "6 F (2 at 2.26, 2 at 2.27 and 2 at 2.28 Å) [BiF₆ octahedron, angles 85 to 95°]", "Be": "4 F (2 at 1.55 and 2 at 1.56 Å) [BeF₄ tetrahedron]", "F1": "2 Bi at 2.26 Å (145° apart)", "F2": "1 Be at 1.55 Å and 1 Bi at 2.27 Å", "F3": "1 Be at 1.56 Å and 1 Bi at 2.28 Å"}, "shortest_distances_of_other_pairs_Å": {"Bi–Be": 3.6}, "lowest_mixture_of_other_formulas": [{"formula": "BiF3", "space_group": "Pnma", "share_of_atoms": 0.571, "formation_energy_eV_per_atom": -2.612, "structure_is_from": "the Materials Project"}, {"formula": "BeF2", "space_group": "P3_121", "share_of_atoms": 0.429, "formation_energy_eV_per_atom": -3.503, "structure_is_from": "the Materials Project"}], "energy_above_that_mixture_meV_per_atom": 83}, "notes_on_the_results": {"notes": ["DFT reaches this structure both by itself and after a learned potential has taken the relaxation's first steps. No distortion of lower symmetry was looked for, except any that an order of spins or orbitals brings, so the crystal may be unstable against one.", "Through its 6 F, Bi shares corners with 2 Bi (Bi–F–Bi 145°) and 4 Be. Through its 4 F, Be shares corners with 4 Bi.", "No moments survive from a start with parallel spins.", "The band gap is indirect, from Γ to the zone-boundary point k = (0.5, 0.5, −0.5). The least direct gap lies at a point near k = (0, 0.47, 0). Here k is in the reciprocal axes of the conventional cell."]}, "run_times": {"relaxation_and_ground_state": ["The learned potential PET-MAD, first guess at the structure, which DFT may not use (14 atoms): 10 s on 4 vCPUs (AMD EPYC).", "r²SCAN single point, 4 runs (14 atoms): from 12 s (36 k-points) to 28 s (180 k-points) on 4 vCPUs (Intel Xeon), summing to 76 s.", "r²SCAN relaxation (14 atoms, 45 k-points, 7 steps): 7 s on 16 vCPUs (Intel Xeon).", "r²SCAN relaxation (14 atoms, 30 k-points, 6 steps): 14 s on 4 vCPUs (Intel Xeon).", "r²SCAN single point with band energies (14 atoms, 45 k-points, bands at 100 k-points): 9 s on 16 vCPUs (Intel Xeon).", "r²SCAN single point with band energies, 2 runs (14 atoms, 45 k-points): 14 s (bands at 16 k-points) and 23 s (bands at 52 k-points) on 4 vCPUs (Intel Xeon).", "r²SCAN+SOC single point with band energies, 2 runs (14 atoms, 36 k-points): 13 s (bands at 11 k-points) and 17 s (with a search for the band edges over many further k-points) on 16 vCPUs (Intel Xeon).", "Together these used 21 vCPU-minutes."]}}